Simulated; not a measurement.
{"formula": "Ca8CuSn2", "space_group": "C2/m", "property": "optical response and colour of a metal", "method": {"name": "r²SCAN", "program": "dft", "known_error": "In our tests on 21 metals, its reflectance near 633 nm missed the measured one by 4 percentage points in the median, but by 19 to 28 in copper, TiN and AuAl₂, and in an earlier test by 38 in VN."}, "notes": ["The spectrum is that of independent particles, without local fields or spin–orbit coupling. The free electrons' damping isn't calculated, but taken as 0.1 eV. The transitions between bands are smeared by 0.1 eV, and their lifetimes, which would smooth peaks and dips, are left out.", "A reflectance is a flat surface's at normal incidence, and the colour is that of its mirror reflection in daylight. They and ε are means over polarisations. The film is free-standing and has that mean ε, and the sunlight is AM1.5G. The sphere is far smaller than the wavelength, and a value for a range is a mean over photon energy.", "The lowest plasmon is taken as the first energy at which ε₁ rises through zero with an ε₂ under 2, or under 5 if that zero is sharp. The strongest peak of energy loss can lie far higher. Over 8 eV ε₁ often grazes zero, so the plasmon can be many eV wide, and another zero could have counted. Its energy hasn't been tested against measurement."], "values": {"unscreened_plasma_energy_of_free_electrons_eV": 2.18, "least_unscreened_plasma_energy_over_polarisations_eV": 1.64, "polarisation_of_plasmon_and_onset": "in the direction in which the crystal conducts best", "lowest_plasmon_eV": 10.73, "interband_onset_eV": null, "reflectance_percent": {"450 nm": 47, "550 nm": 47, "633 nm": 49, "650 nm": 49}, "permittivity_at_633_nm": {"ε1": -0.46, "ε2": 14}, "interband_ε2": {"0.5 eV": 35, "0.75 eV": 27, "1 eV": 26, "1.25 eV": 22, "1.5 eV": 14, "2 eV": 13, "3 eV": 8.0, "5 eV": 4.2}, "plasmonic_quality_−ε1/ε2_at_633_nm": 0.03, "colour_CIELAB": {"L*": 75, "a*": 2, "b*": 1, "C*": 2}, "sunlight_absorbed_by_an_opaque_piece_percent": 49, "daylight_through_a_10_nm_film_percent": 36, "width_of_hyperbolic_range_eV": 0.0, "absorption_of_a_small_sphere_in_water_um2_per_um3": {"400 to 700 nm": 25, "700 to 1350 nm": 7.6}, "mean_interband_ε2_from_800_to_2500_nm": 24}, "structure": {"cell": {"a": 19.072, "b": 5.299, "c": 7.279, "beta": 108.38}, "sites": [["Ca", "4i", 0.0951, 0, 0.426], ["Ca", "4i", 0.1517, 0, 0.9464], ["Ca", "4i", 0.2938, 0, 0.7117], ["Ca", "4i", 0.476, 0, 0.2081], ["Cu", "2a", 0, 0, 0], ["Sn", "4i", 0.3148, 0, 0.2922]], "relaxed_in": "r²SCAN", "starting_structure": "a calculated one from the Alexandria database"}, "ground_state": {"method": "r²SCAN", "program": "dft", "energy_above_hull_meV_per_atom": 63, "magnetic_order": "none"}, "notes_on_the_results": {"notes": ["The free electrons' plasma energy is 2.18 eV (2.7 along c, 2.1 along b and 1.6 perpendicular to the bc plane). The plasmon is given for light polarised in the direction in which the crystal conducts best. That polarisation's ε₁ first rises through zero at 0.59 eV, but with an ε₂ of 18 that is too damped to count as a plasmon. The lowest zero that is sharp, or has little loss, is the plasmon at 10.73 eV.", "For light polarised in the direction in which the crystal conducts best, the ε₂ of the transitions between bands is already over 1 at 0.3 eV, the lowest energy that is looked at, so no onset is given. A clear window, in which it stays under 1 just above the plasmon, is looked for only where the plasmon lies under 5 eV.", "At 633 nm, by axis, ε is −4.0 + 12i nearly perpendicular to the bc plane, 0.26 + 14i at 8° from c and 2.4 + 14i along b. Depending on the polarisation, the reflectance runs from 46 to 53%, a contrast of 8 points by the unrounded values.", "The absorption of a small sphere of it in water has no strong, clear peak between 0.5 and 5 eV, but rises to 88 μm² per μm³ by 5 eV. The sphere's plasmon needs ε₁ near −3.5 and a small ε₂.", "From 1.08 eV to 2.27 eV, ε₁ is negative for one polarisation and positive for another, and that is the widest of several such stretches. But to count as hyperbolic it has to be larger in size than ε₂ in both, and no such range is 0.05 eV wide. Within that stretch it comes nearest at 1.54 eV, where ε is −5.7 + 14i nearly perpendicular to the bc plane and 4.2 + 10i along b."]}, "run_times": {"this_property": ["r²SCAN single point with independent-particle optics (11 atoms, 200 k-points, 100-point k-mesh for the optics, 200 bands, k·p interpolation between the k-points): 70 s on 16 vCPUs (AMD EPYC)."]}}